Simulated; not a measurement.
{"formula": "AgBiO2", "space_group": "P2_1/m", "property": "effective masses", "method": {"name": "r²SCAN+rVV10 without spin–orbit coupling or phonons, as the bare bands' conductivity masses, averaged over each edge's carriers at 300 K", "program": "The DFT code and BoltzTraP2 26.3.1", "known_error": "In our tests against HSE06 with spin–orbit coupling, r²SCAN's mean masses were 8% off for the electrons of 12 semiconductors and 13% off for the holes of nine, which were mostly too light."}, "notes": ["The layers lie in the ab plane.", "A carrier's mass is the harmonic mean over directions.", "The distance to the next band is the least at one k-point, among the states within 0.1 eV of the edge.", "Spin–orbit coupling on its heavy atoms can change the masses markedly.", "Coordinates of k are in the reciprocal axes of the conventional cell.", "The remaining notes are on the crystal's structure and ground state.", "r²SCAN+rVV10 puts Cu's and Ag's filled d levels too high, so such a compound's gap is typically 0.8 to 1.5 eV too narrow, and can close."], "caution": "The crystal's structure or ground state is in some doubt; see the notes after the results.", "values": {"electron_mass_mₑ": 0.48, "electron_masses_by_direction_mₑ": {"normal to the ab plane": 0.4, "along b": 0.52, "along a": 0.54}, "electron_mass_within_layers_mₑ": 0.53, "electron_density_of_states_mass_mₑ": 0.47, "effective_density_of_conduction_states_at_300_K_per_cm3": 8.1e+18, "conduction_bottom_at": "zone-boundary point k = (0.5, 0, 0)", "distance_to_the_next_conduction_band_eV": 1.47, "hole_mass_mₑ": 1.4, "hole_masses_by_direction_mₑ": {"along b": 0.94, "at 3° from the normal to the bc plane": 1.2, "at 3° from c": 4.2}, "hole_mass_within_layers_mₑ": 1.1, "hole_density_of_states_mass_mₑ": 2.6, "effective_density_of_valence_states_at_300_K_per_cm3": 1.1e+20, "valence_top_at": "near k = (0.5, 0.35, −0.5)", "distance_to_the_next_valence_band_eV": 0.38}, "structure": {"cell": {"a": 6.559, "b": 3.518, "c": 6.711, "beta": 116.16}, "sites": [["Ag", "2e", 0.0282, 0.25, 0.1793], ["Bi", "2e", 0.4337, 0.25, 0.7368], ["O", "2e", 0.3775, 0.25, 0.3051], ["O", "2e", 0.6827, 0.25, 0.0783]], "relaxed_in": "r²SCAN+rVV10", "starting_structure": "a calculated one from the Materials Project"}, "ground_state": {"method": "r²SCAN+rVV10", "program": "dft", "energy_above_hull_meV_per_atom": 26, "magnetic_order": "none"}, "notes_on_the_results": {"notes": ["The remaining notes are on the crystal's structure and ground state.", "Learned potentials relaxed some other structures of this formula and put them higher, and DFT didn't calculate them, so one may still be lower."]}, "run_times": {"this_property": ["r²SCAN+rVV10 single point with band energies, 2 runs (8 atoms, 64 k-points): 10 s (bands at 1 k-point) and 13 s (bands at 112 k-points) on 4 vCPUs (AMD EPYC).", "r²SCAN+rVV10 single point with band energies, 4 runs (8 atoms, 64 k-points): from 9 s to 10 s (both of those: bands at 320 k-points) on 16 vCPUs (AMD EPYC), summing to 39 s.", "BoltzTraP2, band interpolation and Boltzmann transport (8 atoms, 4 bands, 610 irreducible k-points): 9 s on 4 vCPUs (AMD EPYC).", "Together these used 13 vCPU-minutes."]}}